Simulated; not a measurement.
{"formula": "La4Mn6O19", "space_group": "I23", "property": "magnetic moments under pressure", "method": {"name": "r²SCAN+U (U = 1.7 eV on Mn), from cells of slightly less and more volume with the shape and atoms relaxed, at 0 K", "program": "dft", "known_error": "In our tests of r²SCAN on three strongly magnetic metals, the net moment's fall with pressure was within 12% of the measured one in two of them, but three times too small in YFe₂, and in 29 crystals whose d ln m/d ln V was 1 or more, another meta-GGA found no magnetic order in half, and typically differed by a factor of two in the rest."}, "notes": ["The remaining notes are on the crystal's structure and ground state.", "r²SCAN+U can choose the wrong magnetic order, or give one to a crystal that really has none."], "caution": "The crystal's structure or ground state is in some doubt; see the notes after the results.", "structure": {"cell": {"a": 8.781}, "sites": [["La", "8c", 0.1642, 0.1642, 0.1642], ["Mn", "12e", 0.3411, 0.5, 0], ["O", "2a", 0, 0, 0], ["O", "12d", 0.3555, 0, 0], ["O", "24f", 0.0357, 0.3322, 0.7125]], "relaxed_in": "r²SCAN+U (U = 1.7 eV on Mn)", "starting_structure": "a guess, made by putting other elements into another crystal's structure, and relaxing or resizing it with learned potentials"}, "values": {"log_moment_slope_with_log_volume": 0.5, "hydrostatic_bulk_modulus_GPa": 150}, "ground_state": {"method": "r²SCAN+U", "program": "dft", "energy_above_hull_meV_per_atom": 0, "magnetic_order": "ferromagnetic"}, "notes_on_the_results": {"notes": ["With 2% less and more volume (steps of 0.02 in ln V), and the shape and atoms relaxed, in the same magnetic order, the pressure changes by +3.13 and −2.87 GPa, which is a bulk modulus of 150 GPa.", "The integral of the spin density's size, which is 0.72 μB per atom, changes by −1.00% when squeezed and by +1.00% when stretched, so d ln m/d ln V is 0.50. The net moment doesn't change.", "The remaining notes are on the crystal's structure and ground state.", "The ground state's Fermi level lies about 0.1 eV below a gap of about 2.1 eV, with 2 holes between them for every 29 atoms.", "The crystal comes out as a metal with its U, which suits insulators: a U favours moments, and an order of charges or orbitals that would open a gap can be missed."]}, "run_times": {"this_property": ["r²SCAN+U relaxation in a fixed cell, 3 runs (29 atoms, 256 k-points, spin-polarised): from 45 s (2 steps) to 1.7 min (5 steps) on 16 vCPUs (Intel Xeon), summing to 4.2 min."]}}